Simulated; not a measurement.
{"formula": "CdZnTe2", "space_group": "Cm", "property": "refractive index and optical absorption", "method": {"name": "r²SCAN+rVV10 by independent particles, moved to HSE06's gap, without excitons, local fields, phonons or spin–orbit coupling", "program": "dft", "known_error": "In our tests on 54 crystals with direct gaps over 1.2 eV, it missed the refractive index measured below the gap by 3% on average, while Abbe numbers were about a quarter too high, and absorption near the edge was often only half the measured."}, "notes": ["If p, d or f levels of Te form a band edge, spin–orbit coupling mixes them, which can shrink the spread between polarisations.", "The onsets share the error of HSE06's gap. In our tests on 150 semiconductors to which it gave 1 to 4 eV, HSE06 missed the measured gap by 0.3 eV on average, and was up to about 1 eV too narrow in ionic ones.", "The remaining notes are on the crystal's structure and ground state.", "The gap in r²SCAN+rVV10 is typically 20 to 30% too narrow, by our tests.", "With spin–orbit coupling a gap in r²SCAN+rVV10 is usually too narrow, so it needn't be nearer the real one than the gap without."], "caution": "Some of these results are doubtful; see the notes after them.", "structure": {"cell": {"a": 16.469, "b": 4.433, "c": 7.714, "beta": 117.39}, "sites": [["Cd", "2a", 0, 0, 0], ["Cd", "2a", 0.2414, 0, 0.9093], ["Zn", "2a", 0.4921, 0, 0.4873], ["Zn", "2a", 0.7496, 0, 0.4172], ["Te", "2a", 0.0501, 0, 0.6985], ["Te", "2a", 0.3097, 0, 0.3185], ["Te", "2a", 0.5676, 0, 0.248], ["Te", "2a", 0.8088, 0, 0.7966]], "relaxed_in": "r²SCAN+rVV10", "starting_structure": "a calculated one from the Alexandria database"}, "values": {"refractive_index_at_long_wavelengths": 2.69, "electronic_permittivity": 7.23, "refractive_index_at_589_nm": 3.03, "refractive_index_at_589_nm_by_polarisation": {"along b": 2.99, "at 18° from c": 3.02, "at 46° from a": 3.06}, "birefringence_at_long_wavelengths": 0.027, "birefringence_at_589_nm": 0.065, "abbe_number": null, "onset_of_direct_absorption_at_1_per_μm_eV": 1.93, "onset_above_band_gap_eV": 0.09, "onset_of_direct_absorption_at_10_per_μm_eV": 3.14, "direct_absorption_at_589_nm_per_μm": 2.7, "efficiency_of_an_ideal_solar_cell_0.5_μm_thick_by_direct_absorption_percent": 23.1}, "ground_state": {"method": "r²SCAN+rVV10", "program": "dft", "energy_above_hull_meV_per_atom": 19, "magnetic_order": "none"}, "notes_on_the_results": {"notes": ["Every transition is moved up by 0.43 eV, which makes the least direct gap 1.84 eV, as in HSE06. That is also its band gap.", "The transition across r²SCAN+rVV10's least direct gap, at Γ, is allowed: its Kane energy 2|p|²/m is 3.81 eV, as a mean over polarisations. Another strong transition lies only 0.05 eV higher, and isn't counted.", "Some polarisation reaches 1 per μm at 1.88 eV, and at 2.02 eV all of them do, a spread of 0.14 eV. The first polarisation lies along b and the last at 55° from c, 90° apart.", "Up to 9 eV, the mean ε₂, smoothed, has peaks of 15 at 4.5 eV and 12 at 6.0 eV.", "Light of 589 nm lies above the direct gap, so the index there is the real part of a complex one, which we haven't tested and which can change fast with the wavelength. The mean index rises by 0.1015 from 656 to 486 nm, for an Abbe number of 20.0, which doesn't count, since the crystal absorbs at or near those wavelengths.", "Sunlight (AM1.5G) offers 18.5 mA/cm² above the band gap of 1.84 eV, of which a film 500 nm thick on a mirror, with no reflection at its front, absorbs 16.3. With only the radiative loss of a perfect absorber with that gap, a film's efficiency would be 23.1%.", "Spin–orbit coupling, which is left out, narrows the least direct gap by 0.29 eV, and may move the onsets by as much. The absorption at 589 nm could then be much stronger.", "The remaining notes are on the crystal's structure and ground state.", "Another structure of this formula, one from the Materials Project in space group I-42d, lies 15 meV per atom below the crystal."]}, "run_times": {"this_property": ["HSE06 single point (8 atoms, 72 k-points): 19 s on 16 vCPUs (AMD EPYC).", "r²SCAN+rVV10 single point with independent-particle optics, 2 runs (8 atoms, 64 k-points): 38 s (1 k-point for the optics, 14 empty bands) and 7.2 min (44 empty bands) on 4 vCPUs (AMD EPYC).", "Together these used 36 vCPU-minutes."]}}